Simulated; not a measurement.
{"formula": "Ca2Cu(PO4)2", "space_group": "P-1", "property": "band gap", "method": {"name": "HSE06, without phonons or spin–orbit coupling", "program": "dft", "known_error": "In our tests on nine magnetic oxides of copper, HSE06's gap was always wider than the measured one, by 1.4 eV on average."}, "notes": ["The least direct gap is taken within one spin.", "Excitations within a partly filled d shell can absorb light far below this gap.", "Coordinates of k are in the reciprocal axes of the conventional cell.", "The remaining notes are on the crystal's structure and ground state.", "r²SCAN can choose the wrong magnetic order, or give one to a crystal that really has none."], "caution": "The crystal's structure or ground state is in some doubt; see the notes after the results.", "values": {"band_gap_eV": 4.33, "gap_type": "between opposite spins", "valence_top_at": "zone-boundary point k = (0, 0, 0.5)", "conduction_bottom_at": "zone-boundary point k = (0.5, 0.5, 0)", "least_direct_gap_eV": 4.78, "least_direct_gap_at": "zone-boundary point k = (0.5, 0, −0.5)", "sizes_of_the_largest_moments_within_atomic_spheres_μB": {"Cu": 0.76}}, "structure": {"cell": {"a": 4.738, "b": 5.74, "c": 6.654, "alpha": 78.03, "beta": 87.63, "gamma": 72.13}, "sites": [["Ca", "2i", 0.3044, 0.313, 0.3262], ["Cu", "1a", 0, 0, 0], ["P", "2i", 0.3771, 0.2833, 0.7952], ["O", "2i", 0.2288, 0.5449, 0.663], ["O", "2i", 0.2211, 0.2331, 1.0013], ["O", "2i", 0.3044, 0.7195, 0.1559], ["O", "2i", 0.3737, 0.0881, 0.6704]], "relaxed_in": "r²SCAN", "starting_structure": "a calculated one from the Open Quantum Materials Database"}, "ground_state": {"method": "r²SCAN", "program": "dft", "energy_above_hull_meV_per_atom": 0, "band_gap_eV": 1.92, "magnetic_order": "ferromagnetic", "kind_of_order_is_decided_in_this_method": false}, "notes_on_the_results": {"notes": ["The valence top is in the majority spin, and the conduction bottom in the other.", "The remaining notes are on the crystal's structure and ground state.", "The magnetic order is undecided, since the lowest states are too close to rank with confidence."]}, "run_times": {"this_property": ["HSE06 single point with band energies (13 atoms, 60 k-points, bands at 7 k-points, spin-polarised): 41 s on 16 vCPUs (AMD EPYC)."]}}